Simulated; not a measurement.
{"formula": "MgTa2O6", "space_group": "P4_2/mnm", "property": "relaxed structure and ground state", "method": {"name": "BLYP", "program": "dft", "in_general": "The crystal is relaxed with density functional theory in a plane-wave PAW code, using BLYP, a GGA functional, with spin. DFT starts from a learned potential's guess (PET-MAD or PET-OMat) where that lies near the starting structure, and from the starting structure too where the guess goes far. A few collinear magnetic orders are tried wherever a moment survives, and the relaxation keeps the starting symmetry unless such an order lowers it. All this is at 0 K, for perfectly ordered crystals, without zero-point energy, spin–orbit coupling, a Hubbard U or long-range dispersion forces."}, "structure": {"cell": {"a": 4.811, "c": 9.316}, "sites": [["Mg", "2a", 0, 0, 0], ["Ta", "4e", 0, 0, 0.3317], ["O", "4f", 0.3119, 0.3119, 0], ["O", "8j", 0.2975, 0.2975, 0.3234]], "relaxed_in": "BLYP", "starting_structure": "a measured one from the Crystallography Open Database", "before_relaxation": {"space_group": "P4_2/mnm", "cell": {"a": 4.719, "c": 9.2}, "sites": [["Mg", "2a", 0, 0, 0], ["Ta", "4e", 0, 0, 0.3319], ["O", "4f", 0.308, 0.308, 0], ["O", "8j", 0.297, 0.297, 0.323]]}}, "values": {"volume_Å3_per_atom": 11.98, "density_g_per_cm3": 7.43, "formation_energy_eV_per_atom": -3.04, "band_gap_eV": 2.83, "least_direct_gap_eV": 2.85, "magnetic_order": "none"}, "measured": ["Measured at an unlisted temperature: a = 4.719 Å and c = 9.200 Å (Journal of Solid State Chemistry 142, 263, 1999; COD 2002433). The relaxed volume is 5.2% larger. In the measured cell, the relaxed fractional coordinates put every atom within 0.03 Å of its measured place."], "notes_on_the_results": {"notes": ["Relaxed MgTa₂O₆: space group P4_2/mnm, 18 atoms in the primitive cell, 11.98 Å³ per atom, 7.43 g/cm³", "Neighbours: Mg has 6 O (2 at 2.12 and 4 at 2.15 Å) [MgO₆ octahedron, angles 80 to 100°]. Ta has 6 O (2 at 2.00, 2 at 2.02 and 2 at 2.03 Å) [TaO₆ octahedron, angles 78 to 97°]. O1 has 2 Ta at 2.02 Å and 1 Mg at 2.12 Å. O2 has 2 Ta at 2.00 and 2.03 Å and 1 Mg at 2.15 Å. The shortest Mg–Ta distance is 3.09 Å and Ta–Ta 3.14 Å.", "Formation energy: −3.040 eV per atom, from hcp Mg (space group P6_3/mmc), bcc Ta (space group Im-3m) and O₂ molecules.", "Magnetism: no moments survive from a start with parallel spins.", "Band gap (BLYP): 2.83 eV, indirect, from Γ to a point near k = (0.22, 0, 0). At their nearest, the two edges' k-points lie 0.29 Å⁻¹ apart. The least direct gap is 2.85 eV, at Γ. Here k is in the reciprocal axes of the conventional cell."]}, "run_times": {"this_calculation": ["BLYP single point, 2 runs (18 atoms): 9 s (192 k-points) and 11 s (75 k-points, spin-polarised) on 4 vCPUs (AMD EPYC).", "BLYP relaxation (18 atoms, 75 k-points, 7 steps): 11 s on 4 vCPUs (Intel Xeon).", "BLYP single point with band energies, 2 runs (18 atoms, 75 k-points): 8 s (bands at 10 k-points) and 10 s (bands at 46 k-points) on 4 vCPUs (AMD EPYC).", "Together these used 3.3 vCPU-minutes."]}}